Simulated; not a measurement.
{"formula": "Hf8RhPd3", "space_group": "P4/mmm", "property": "optical response and colour of a metal", "method": {"name": "r²SCAN", "program": "dft", "known_error": "In our tests on 21 metals, its reflectance near 633 nm missed the measured one by 4 percentage points in the median, but by 19 to 28 in copper, TiN and AuAl₂, and in an earlier test by 38 in VN."}, "notes": ["The spectrum is that of independent particles, without local fields or spin–orbit coupling. The free electrons' damping isn't calculated, but taken as 0.1 eV. The transitions between bands are smeared by 0.1 eV, and their lifetimes, which would smooth peaks and dips, are left out.", "A reflectance is a flat surface's at normal incidence, and the colour is that of its mirror reflection in daylight. They and ε are means over polarisations. The film is free-standing and has that mean ε, and the sunlight is AM1.5G. The sphere is far smaller than the wavelength, and a value for a range is a mean over photon energy. The dip is the lowest clear local minimum from 390 to 750 nm, and its place is only rough.", "The lowest plasmon is taken as the first energy at which ε₁ rises through zero with an ε₂ under 2, or under 5 if that zero is sharp. The strongest peak of energy loss can lie far higher. Over 8 eV ε₁ often grazes zero, so the plasmon can be many eV wide, and another zero could have counted. Its energy hasn't been tested against measurement."], "values": {"unscreened_plasma_energy_of_free_electrons_eV": 4.17, "least_unscreened_plasma_energy_over_polarisations_eV": 3.17, "polarisation_of_plasmon_and_onset": "across c", "lowest_plasmon_eV": 13.12, "interband_onset_eV": null, "reflectance_percent": {"450 nm": 53, "550 nm": 56, "633 nm": 60, "650 nm": 59}, "permittivity_at_633_nm": {"ε1": -1.2, "ε2": 28}, "dip_in_reflectance": {"wavelength_nm": 420, "reflectance_percent": 51}, "interband_ε2": {"0.5 eV": 47, "0.75 eV": 35, "1 eV": 25, "1.25 eV": 25, "1.5 eV": 23, "2 eV": 26, "3 eV": 17, "5 eV": 10}, "plasmonic_quality_−ε1/ε2_at_633_nm": 0.04, "colour_CIELAB": {"L*": 80, "a*": 2, "b*": 4, "C*": 4}, "sunlight_absorbed_by_an_opaque_piece_percent": 42, "daylight_through_a_10_nm_film_percent": 20, "width_of_hyperbolic_range_eV": 0.0, "absorption_of_a_small_sphere_in_water_um2_per_um3": {"400 to 700 nm": 14, "700 to 1350 nm": 5.2}, "mean_interband_ε2_from_800_to_2500_nm": 29}, "structure": {"cell": {"a": 3.261, "c": 21.56}, "sites": [["Hf", "2g", 0, 0, 0.1685], ["Hf", "2g", 0, 0, 0.3276], ["Hf", "2h", 0.5, 0.5, 0.0759], ["Hf", "2h", 0.5, 0.5, 0.4203], ["Rh", "1a", 0, 0, 0], ["Pd", "1b", 0, 0, 0.5], ["Pd", "2h", 0.5, 0.5, 0.248]], "relaxed_in": "r²SCAN", "starting_structure": "a guess, made by putting other elements into another crystal's structure, and relaxing or resizing it with learned potentials"}, "ground_state": {"method": "r²SCAN", "program": "dft", "energy_above_hull_meV_per_atom": 1, "magnetic_order": "none"}, "notes_on_the_results": {"notes": ["The free electrons' plasma energy is 4.17 eV (4.6 across c and 3.2 along c). The plasmon is given for light polarised across c, where the crystal conducts best. That polarisation's ε₁ first rises through zero at 1.02 eV, but with an ε₂ of 25 that is too damped to count as a plasmon. The lowest zero that is sharp, or has little loss, is the plasmon at 13.12 eV.", "Up to 8 eV, the mean ε₂ of the transitions between bands has a local peak of 11 at 5.1 eV. For light polarised across c, the ε₂ of the transitions between bands is already over 1 at 0.3 eV, the lowest energy that is looked at, so no onset is given. A clear window, in which it stays under 1 just above the plasmon, is looked for only where the plasmon lies under 5 eV.", "At 633 nm, depending on the polarisation, it reflects 61% across c and 58% along c, a contrast of 2 points by the unrounded values.", "The absorption of a small sphere of it in water has no strong, clear peak between 0.5 and 5 eV, but rises to 43 μm² per μm³ by 5 eV. The sphere's plasmon needs ε₁ near −3.5 and a small ε₂.", "From 3.78 eV to 4.25 eV, ε₁ is negative for one polarisation and positive for another, and that is the widest of several such stretches. But to count as hyperbolic it has to be larger in size than ε₂ in both, and no such range is 0.05 eV wide. Within that stretch it comes nearest at 4.01 eV, where ε is −1.3 + 8.3i across c and 1.1 + 7.4i along c."]}, "run_times": {"this_property": ["r²SCAN single point with independent-particle optics (12 atoms, 256 k-points, 64-point k-mesh for the optics, 271 bands, k·p interpolation between the k-points): 2.8 min on 4 vCPUs (AMD EPYC)."]}}